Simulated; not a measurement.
{"material": "amorphous SiO₂/largely crystalline HfO₂ with an oxide layer of 50% Ra and 50% Zr", "family": "dipole layers between amorphous silica and largely crystalline hafnia", "design": {"dopant": "Zr", "codopant": "Ra", "share": 50}, "added_cations_1e14_per_cm2": {"Ra": 3.63, "Zr": 3.63}, "method": "Learned potentials made this structure. NEP89 quenched the two films, and PET-MAD relaxed them, and then, with every mass set to 25 u, melted the middle of the stack at 5000 K, held it at 3200 K for 4.5 ps, cooled it to 1400 K in 9 ps and then to 100 K, and relaxed it. r²SCAN at 500 eV (PAW, Γ point, dipole correction) then relaxed it for up to 12 steps, towards 0.12 eV/Å. Atoms tagged 0 stayed where the potentials put them, and those tagged 2 moved as one body. The undoped stacks' and crystalline oxides' values were calculated beforehand in the DFT code, with the same PAW files. A threshold shift is the vacuum step of a blank, which is the same stack with a layer of HfO₂, less this stack's.", "check_against_measurements": "This method missed its check: for six elements, differences between mean shifts were 0.32 V off, where 0.25 was allowed and predicting no change gives 0.44. That supports a large change's direction, and not its size. The other quantities are unchecked. No measured shift was compared for Ra. No measured shift was compared for Zr.", "limits": "There is no silicon channel, gate metal or fixed charge, and the layer was put at the interface by hand. The potentials have no explicit long-range electrostatics. PET-MAD's energies favour large dipoles more than r²SCAN's do, so it probably exaggerates differences between layers. The slab's free faces can set its gap. The melt's height is fixed by an assumed volume for each oxide, which the added thickness mostly repeats.", "note": "This is one small glass. Its step scatters from glass to glass by 0.6 to 1.2 V, depending on the layer, so only the mean of many is a prediction. A state's shares are as the DFT code divides it among the atoms, and another division would give other shares.", "zero_of_the_shifts": "The blank only adds HfO₂ to HfO₂, which should shift nothing, yet its vacuum step lies 0.26 ± 0.05 V from that of the stack with no layer, for an unknown cause. So the zero of these shifts is unsure by about that much, and those from the blank were mostly more negative than the measured ones.", "threshold_shift_of_all_cells_V": {"mean": -0.737, "standard_error": 0.071, "cells": 128, "mean_from_the_stack_with_no_layer": -0.472}, "r2SCAN": {"vacuum_step_hafnia_less_silica_eV": 0.067, "slab_gap_eV": 3.478, "highest_filled_state_shares": {"O": 0.95, "Si": 0.0, "Hf": 0.05, "Ra": 0.0, "Zr": 0.0}, "lowest_empty_state_shares": {"O": 0.57, "Si": 0.08, "Hf": 0.3, "Ra": 0.01, "Zr": 0.04}, "threshold_shift_V": -1.042, "largest_force_left_eV_per_angstrom": 0.515, "dopants": {"Ra": {"effective_coordination_number": 6.53, "oxygen_bond_angstrom": 2.756, "share_of_its_oxygens_on_Si": 0.19, "share_of_its_oxygens_on_Hf": 0.93}, "Zr": {"effective_coordination_number": 4.58, "oxygen_bond_angstrom": 2.047, "share_of_its_oxygens_on_Si": 0.33, "share_of_its_oxygens_on_Hf": 0.89}}, "Si_O_Si_bridges": 41, "oxygens_on_one_Si": 14, "O_O_bonds": 0}, "structure_from_the_learned_potentials": {"cell_angstrom": [10.5, 10.5, 30.0], "elements": "O O O O O O Si O Si Si Si O O O O O Si Si Si O O O O O O Si Si Si O O O Si O O O O Si O O O O Si O O O O Si Si O O Si Si O O Si O O O O O Si Si Si Si O O O Si O O O Si O O Hf O O Hf O Hf O O O Hf O Hf O O O O Hf O Hf Hf Hf Hf O O O O O O Hf O O O Hf O Hf O O O O Hf O O Hf Hf O O O Hf O O Hf O Hf O O O Hf Hf O O O Hf Hf O O O O Hf O O Ra O Zr O Ra Ra O O Zr O O O Ra Zr O Zr O O O O", "tags": "10111001101101000101001001100010000101111001000010001111001111100101010121112212222122111221211121121122211112112222121221122112211122122111222111111111111111111111", "positions_angstrom": [[8.021, 2.694, 10.041], [5.072, 6.774, 6.715], [6.159, 1.245, 14.189], [9.083, 3.982, 12.082], [1.489, 8.223, 12.112], [7.881, 7.636, 6.377], [1.552, 8.604, 6.72], [5.348, 6.301, 10.327], [4.043, 5.358, 10.07], [4.148, 9.952, 6.552], [7.96, 9.399, 11.329], [4.04, 3.837, 10.661], [2.979, 3.093, 6.622], [8.2, 10.186, 15.021], [3.766, 5.393, 8.444], [9.77, 1.144, 8.809], [4.413, 2.364, 6.853], [7.124, 7.629, 16.637], [8.202, 1.289, 9.213], [7.074, 9.906, 12.572], [1.189, 4.68, 8.204], [5.832, 3.13, 6.545], [5.88, 2.534, 11.967], [2.469, 7.542, 7.584], [9.342, 5.638, 5.656], [1.569, 6.7, 11.53], [4.284, 2.414, 11.493], [9.357, 4.074, 6.103], [6.7, 7.83, 8.569], [0.802, 9.751, 7.583], [3.045, 6.188, 11.104], [0.252, 5.694, 9.065], [4.373, 0.968, 6.005], [9.897, 6.681, 8.064], [2.63, 5.498, 6.121], [7.675, 5.452, 10.106], [3.447, 0.871, 9.006], [6.468, 5.089, 19.458], [0.736, 9.761, 10.078], [0.614, 7.496, 16.385], [0.769, 6.738, 10.155], [7.42, 2.819, 6.825], [1.883, 1.278, 8.823], [3.444, 2.238, 12.887], [0.444, 3.66, 6.015], [4.423, 2.023, 8.442], [1.805, 4.212, 6.747], [0.62, 0.262, 8.823], [7.38, 7.923, 10.988], [3.784, 10.035, 8.145], [9.432, 7.019, 6.524], [6.34, 7.835, 6.991], [7.574, 6.777, 17.972], [10.006, 4.52, 9.852], [6.823, 6.842, 9.91], [1.034, 5.729, 12.711], [8.34, 2.939, 5.417], [7.462, 1.465, 7.758], [5.177, 3.898, 14.043], [3.869, 1.077, 10.604], [6.817, 10.253, 14.122], [8.605, 4.146, 10.517], [6.215, 2.738, 13.555], [3.541, 6.37, 7.17], [8.438, 3.956, 7.501], [7.814, 10.475, 10.105], [2.795, 9.296, 5.847], [8.324, 3.542, 15.627], [5.598, 9.187, 6.427], [9.479, 9.199, 11.891], [0.24, 7.899, 5.98], [0.561, 9.518, 11.644], [7.546, 3.17, 22.565], [0.734, 0.163, 15.246], [4.155, 6.68, 20.092], [0.974, 4.564, 20.426], [7.545, 10.171, 22.565], [3.707, 1.417, 23.062], [6.631, 9.038, 17.21], [1.042, 6.666, 24.157], [7.589, 1.419, 24.522], [10.074, 6.668, 22.763], [10.073, 3.167, 22.765], [4.423, 1.972, 18.049], [2.336, 4.916, 24.533], [1.042, 3.166, 24.158], [8.672, 8.454, 20.785], [0.878, 0.689, 19.46], [9.008, 5.332, 20.959], [7.589, 4.918, 24.52], [6.296, 3.165, 24.152], [2.984, 5.352, 15.56], [8.959, 4.917, 23.05], [2.519, 3.374, 20.496], [5.943, 5.196, 17.559], [2.396, 10.128, 20.267], [10.396, 1.416, 24.578], [4.251, 6.12, 18.138], [1.036, 0.301, 12.448], [5.15, 1.415, 24.583], [3.276, 1.39, 20.913], [3.314, 9.9, 14.378], [1.042, 10.165, 24.158], [10.395, 4.917, 24.579], [2.296, 6.67, 22.576], [5.684, 2.19, 19.41], [0.537, 6.521, 20.534], [9.647, 4.433, 15.144], [2.144, 0.91, 13.966], [10.072, 10.166, 22.766], [8.046, 0.462, 18.899], [9.184, 1.137, 21.018], [4.82, 10.166, 22.77], [6.296, 6.665, 24.151], [2.337, 1.419, 24.534], [5.149, 8.415, 24.583], [2.367, 6.483, 17.206], [8.959, 1.416, 23.05], [3.561, 0.023, 18.383], [2.294, 3.171, 22.575], [7.547, 6.67, 22.565], [7.758, 6.698, 20.135], [9.796, 6.683, 18.982], [2.337, 8.418, 24.532], [3.708, 8.416, 23.06], [5.942, 7.546, 20.186], [7.624, 0.354, 17.014], [5.149, 4.916, 24.583], [7.588, 8.418, 24.519], [4.905, 3.618, 16.781], [9.713, 10.104, 19.93], [0.051, 4.187, 13.396], [10.395, 8.415, 24.58], [4.82, 3.166, 22.77], [8.546, 7.563, 15.798], [6.296, 10.165, 24.152], [8.96, 8.416, 23.049], [2.159, 6.766, 19.27], [0.804, 8.77, 20.447], [3.622, 8.532, 20.864], [4.821, 6.665, 22.768], [3.707, 4.916, 23.061], [2.294, 10.172, 22.576], [2.787, 3.037, 18.57], [4.347, 7.219, 13.882], [0.805, 5.077, 17.306], [10.067, 9.159, 15.747], [8.545, 2.134, 16.384], [8.1, 3.085, 19.867], [0.708, 2.138, 17.26], [1.402, 2.987, 14.233], [9.624, 9.834, 17.456], [9.659, 6.099, 17.074], [3.761, 4.875, 20.922], [5.751, 9.253, 14.791], [3.39, 8.141, 16.483], [6.032, 10.13, 20.337], [4.197, 9.914, 16.2], [3.195, 1.624, 15.864], [3.571, 3.53, 15.107], [5.692, 0.846, 16.85], [7.872, 4.55, 16.815], [6.023, 6.621, 16.002], [7.591, 3.324, 14.203]]}, "structure_after_r2SCAN": {"cell_angstrom": [10.5, 10.5, 30.0], "elements": "O O O O O O Si O Si Si Si O O O O O Si Si Si O O O O O O Si Si Si O O O Si O O O O Si O O O O Si O O O O Si Si O O Si Si O O Si O O O O O Si Si Si Si O O O Si O O O Si O O Hf O O Hf O Hf O O O Hf O Hf O O O O Hf O Hf Hf Hf Hf O O O O O O Hf O O O Hf O Hf O O O O Hf O O Hf Hf O O O Hf O O Hf O Hf O O O Hf Hf O O O Hf Hf O O O O Hf O O Ra O Zr O Ra Ra O O Zr O O O Ra Zr O Zr O O O O", "tags": "10111001101101000101001001100010000101111001000010001111001111100101010121112212222122111221211121121122211112112222121221122112211122122111222111111111111111111111", "positions_angstrom": [[8.012, 2.718, 10.009], [5.072, 6.774, 6.715], [5.71, 1.391, 14.178], [8.838, 4.085, 12.098], [1.452, 8.298, 12.051], [7.881, 7.636, 6.377], [1.552, 8.604, 6.72], [5.284, 6.283, 10.321], [3.954, 5.38, 10.092], [4.148, 9.952, 6.552], [7.847, 9.478, 11.346], [3.784, 3.832, 10.536], [2.979, 3.093, 6.622], [7.774, 10.73, 15.076], [3.766, 5.393, 8.444], [9.77, 1.144, 8.809], [4.413, 2.364, 6.853], [6.318, 8.251, 16.372], [8.202, 1.289, 9.213], [7.059, 10.223, 12.528], [1.189, 4.68, 8.204], [5.832, 3.13, 6.545], [5.475, 2.726, 12.045], [2.469, 7.542, 7.584], [9.342, 5.638, 5.656], [1.49, 6.764, 11.502], [3.966, 2.454, 11.448], [9.357, 4.074, 6.103], [6.7, 7.83, 8.569], [0.802, 9.751, 7.583], [2.968, 6.211, 11.14], [0.252, 5.694, 9.065], [4.373, 0.968, 6.005], [9.897, 6.681, 8.064], [2.63, 5.498, 6.121], [7.642, 5.528, 10.067], [3.447, 0.871, 9.006], [5.89, 5.726, 19.478], [0.703, 9.849, 10.132], [-0.099, 8.017, 16.5], [0.781, 6.792, 10.078], [7.42, 2.819, 6.825], [1.883, 1.278, 8.823], [2.91, 2.222, 12.623], [0.444, 3.66, 6.015], [4.423, 2.023, 8.442], [1.805, 4.212, 6.747], [0.62, 0.262, 8.823], [7.194, 8.023, 11.025], [3.784, 10.035, 8.145], [9.432, 7.019, 6.524], [6.34, 7.835, 6.991], [6.732, 7.52, 17.88], [9.972, 4.563, 9.891], [6.736, 6.891, 9.952], [0.802, 5.91, 12.672], [8.34, 2.939, 5.417], [7.462, 1.465, 7.758], [4.405, 3.9, 14.107], [3.853, 1.04, 10.576], [6.519, 10.47, 14.043], [8.528, 4.2, 10.5], [5.627, 2.929, 13.651], [3.541, 6.37, 7.17], [8.438, 3.956, 7.501], [7.76, 10.485, 10.054], [2.795, 9.296, 5.847], [7.676, 4.089, 15.655], [5.598, 9.187, 6.427], [9.37, 9.169, 11.824], [0.24, 7.899, 5.98], [0.447, 9.568, 11.689], [6.657, 3.857, 22.678], [0.28, 0.599, 15.309], [3.282, 7.361, 20.204], [0.174, 5.234, 20.56], [6.656, 10.858, 22.678], [2.818, 2.103, 23.175], [5.749, 9.649, 17.034], [0.153, 7.352, 24.27], [6.701, 2.105, 24.635], [9.185, 7.354, 22.876], [9.184, 3.854, 22.878], [3.73, 2.618, 18.22], [1.448, 5.603, 24.646], [0.153, 3.852, 24.271], [7.789, 9.152, 20.889], [0.054, 1.307, 19.59], [8.209, 6.084, 21.06], [6.7, 5.605, 24.633], [5.408, 3.852, 24.265], [2.227, 5.884, 15.715], [8.07, 5.603, 23.163], [1.719, 4.047, 20.581], [5.234, 5.895, 17.653], [1.474, 10.77, 20.547], [9.507, 2.103, 24.691], [3.48, 6.646, 18.299], [0.806, 0.267, 12.643], [4.261, 2.102, 24.696], [2.422, 2.06, 21.041], [3.097, 10.455, 14.706], [0.154, 10.852, 24.271], [9.506, 5.604, 24.692], [1.407, 7.356, 22.689], [4.948, 2.878, 19.585], [-0.348, 7.171, 20.669], [9.088, 4.74, 15.106], [1.796, 1.261, 14.07], [9.183, 10.852, 22.88], [7.234, 1.012, 18.902], [8.27, 1.736, 21.113], [3.931, 10.853, 22.883], [5.407, 7.352, 24.264], [1.448, 2.106, 24.647], [4.26, 9.102, 24.696], [1.574, 7.002, 17.351], [8.071, 2.103, 23.163], [2.898, 0.644, 18.449], [1.406, 3.857, 22.688], [6.658, 7.357, 22.678], [6.939, 7.396, 20.128], [8.933, 7.414, 19.072], [1.448, 9.105, 24.645], [2.82, 9.102, 23.173], [5.081, 8.168, 20.154], [6.942, 0.955, 17.011], [4.26, 5.602, 24.696], [6.7, 9.104, 24.632], [4.295, 4.226, 16.948], [8.848, 10.747, 20.004], [-0.329, 4.512, 13.472], [9.506, 9.102, 24.693], [3.931, 3.853, 22.883], [7.878, 8.142, 15.789], [5.408, 10.852, 24.265], [8.071, 9.103, 23.162], [1.317, 7.427, 19.378], [-0.07, 9.403, 20.664], [2.769, 9.212, 20.986], [3.932, 7.352, 22.881], [2.818, 5.602, 23.174], [1.406, 10.859, 22.689], [2.062, 3.685, 18.668], [3.502, 7.846, 14.086], [-0.067, 5.637, 17.473], [9.486, 9.732, 15.868], [7.868, 2.732, 16.52], [7.511, 3.75, 19.834], [0.061, 2.617, 17.253], [0.992, 3.298, 14.198], [8.969, 10.477, 17.54], [8.846, 6.737, 17.191], [2.945, 5.545, 21.036], [5.666, 9.232, 14.566], [2.635, 8.669, 16.723], [5.223, 10.815, 20.499], [3.63, 10.385, 16.658], [2.55, 2.213, 16.031], [2.958, 4.073, 15.38], [5.042, 1.536, 16.99], [7.205, 5.207, 16.741], [5.226, 7.11, 15.968], [6.892, 3.73, 14.282]]}, "run_times": ["melt and quench of 2 cells with the learned potential PET-MAD, 64 runs (164 atoms): 1,951 to 5,797 s each on 4 vCPUs (AMD EPYC, Intel Xeon).", "r²SCAN relaxation, 128 runs (164 atoms): 260 to 1,866 s each on 16 vCPUs (AMD EPYC, Intel Xeon).", "HSE06 single point, 4 runs (164 atoms): 632 to 1,075 s each on 16 vCPUs (AMD EPYC, Intel Xeon)."]}